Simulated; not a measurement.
{"formula": "Mn2Pd3Au4", "space_group": "C2/m", "property": "magnetic ground state among collinear orders", "method": {"name": "r²SCAN", "program": "dft", "known_error": "On metals of V to Ni other than oxides and halides in our tests, it told rightly whether a magnet has a net moment or is an antiferromagnet in 82 of 96, made strong magnets' net moments 14% too large on average, and gave moments to 13 of 22 that have no magnetic order. Its competing phases and elements may have used any of our builds. Put on one zero, their energies agreed within 0.13 meV per atom in nine of ten, but about one magnetic run in fifty ended in another state."}, "notes": ["The moments are spins alone, and a site's is that within a sphere whose radius is about 0.4 of its atom's shortest bond.", "A label such as Pd1 counts that element's sites, in the structure's order.", "The values with spin–orbit coupling rest on a further run, with no atom moved and the spins started along c. All the others leave it out.", "Plain r²SCAN's moments in the antiferromagnetic metals that we tested were about right where the measured ones are large, but 1 to 2 μB too high where those are about 2 μB or less. Plain r²SCAN also gives moments, small or large, to many metals that have no magnetic order."], "caution": "Some of these results are doubtful; see the notes after them.", "values": {"magnetic_order": "antiferromagnetic", "kind_of_order_is_decided_in_this_method": true, "net_moment_μB_per_formula_unit": 0.0, "site_moments_μB": {"Mn": [4.22, -4.22], "Pd1": [0.18, -0.18], "Au2": [0.05, -0.05]}, "with_spin_orbit": {"sizes_of_spin_moments_μB": {"Mn": 4.21, "Pd": {"from": 0.01, "to": 0.18}}}, "without_it_on_the_same_k_points": {"sizes_of_spin_moments_μB": {"Mn": 4.22, "Pd": {"from": 0.01, "to": 0.19}}}, "list_of_orders": [{"order": "the ground state's order (spins opposed in all of the Mn–Mn pairs at 2.98 Å, none at 3.87 Å and all at 6.20 Å)", "energy_meV_per_magnetic_atom": -32}, {"order": "spins opposed in all of the Mn–Mn pairs at 2.98 Å, none at 3.87 Å and none at 6.20 Å", "energy_meV_per_magnetic_atom": -24}, {"order": "spins opposed in all of the Mn–Mn pairs at 2.98 Å, all at 3.87 Å and all at 6.20 Å", "energy_meV_per_magnetic_atom": -8.2}, {"order": "spins opposed in all of the Mn–Mn pairs at 2.98 Å, all at 3.87 Å and none at 6.20 Å", "energy_meV_per_magnetic_atom": -5.9}, {"order": "parallel spins", "energy_meV_per_magnetic_atom": 0}]}, "structure": {"cell": {"a": 12.168, "b": 3.951, "c": 6.347, "beta": 108.86}, "sites": [["Mn", "4i", 0.3394, 0, 0.005], ["Pd", "2a", 0, 0, 0], ["Pd", "4i", 0.116, 0, 0.6826], ["Au", "4i", 0.2218, 0, 0.3186], ["Au", "4i", 0.4461, 0, 0.6689]], "relaxed_in": "r²SCAN", "starting_structure": "a calculated one from the Alexandria database"}, "ground_state": {"method": "r²SCAN", "program": "dft", "energy_above_hull_meV_per_atom": 34}, "notes_on_the_results": {"notes": ["By their coarse meshes of k-points, the list's energies can be several meV off.", "Spins are opposed in all of the Mn–Mn pairs at 2.92 Å and in none at 3.93 Å.", "This is the lowest state found from 12 collinear starts. The list's distances and energies, per Mn, are from rougher runs with fewer k-points, on the structure relaxed from parallel spins. With the two compared states relaxed and with the full k-points, this state lies 35 meV per Mn below parallel spins. The list leaves out further states, from +5.8 up."]}}